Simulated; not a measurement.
{"formula": "Zr6CN5", "space_group": "C2/m", "property": "electric field gradients and quadrupole couplings", "method": {"name": "r²SCAN", "program": "dft", "known_error": "In our tests on 74 crystals, 83 quadrupole couplings of various elements lay typically 10% from the measured ones, and within 25% four times in five, though small ones can be far off."}, "notes": ["The gradients are for atoms at rest. Vzz is the tensor's principal value of largest size. A coupling is the size of eQVzz/h, for the isotope's tabulated quadrupole moment Q (Stone, IAEA, INDC(NDS)-0833, 2021). A site's number counts its element's sites in the structure's order."], "caution": "Some of these results are doubtful; see the notes after them.", "structure": {"cell": {"a": 5.643, "b": 9.777, "c": 5.645, "beta": 109.46}, "sites": [["Zr", "4i", 0.2472, 0, 0.7555], ["Zr", "8j", 0.247, 0.1644, 0.2491], ["C", "2a", 0, 0, 0], ["N", "2d", 0, 0.5, 0.5], ["N", "4g", 0, 0.3329, 0], ["N", "4h", 0, 0.1657, 0.5]], "relaxed_in": "r²SCAN", "starting_structure": "a calculated one from the Alexandria database"}, "values": {"sites": {"Zr1": {"Vzz_1e21_V_per_m2": -4.43, "asymmetry": 0.06, "isotope": "91Zr", "quadrupole_coupling_size_MHz": 18.9, "highest_NQR_line_MHz": 5.66}, "Zr2": {"Vzz_1e21_V_per_m2": -4.21, "asymmetry": 0.06, "isotope": "91Zr", "quadrupole_coupling_size_MHz": 17.9, "highest_NQR_line_MHz": 5.36}, "C": {"Vzz_1e21_V_per_m2": -0.1, "asymmetry": 0.5}, "N1": {"Vzz_1e21_V_per_m2": 0.78, "asymmetry": 0.7, "Vzz_axis": "towards a neighbouring Zr", "isotope": "14N", "quadrupole_coupling_size_MHz": 0.388, "highest_NQR_line_MHz": 0.359}, "N2": {"Vzz_1e21_V_per_m2": 0.3, "asymmetry": 0.02, "Vzz_axis": "at 57° to its shortest bond (to Zr)", "isotope": "14N", "quadrupole_coupling_size_MHz": 0.147, "highest_NQR_line_MHz": 0.111}, "N3": {"Vzz_1e21_V_per_m2": -0.54, "asymmetry": 0.01, "Vzz_axis": "at 15° to its shortest bond (to Zr)", "isotope": "14N", "quadrupole_coupling_size_MHz": 0.267, "highest_NQR_line_MHz": 0.201}}}, "ground_state": {"method": "r²SCAN", "program": "dft", "energy_above_hull_meV_per_atom": 1, "magnetic_order": "none"}, "notes_on_the_results": {"notes": ["By Löwdin's projections, N1's p orbital along the axis of Vzz holds 1.41 electrons, and the two across it 1.43 each on average; N2's p orbital along the axis of Vzz holds 1.42 electrons, and the two across it 1.43 each on average; N3's p orbital along the axis of Vzz holds 1.43 electrons, and the two across it 1.42 each on average. These counts move charge from anions to cations, so they compare only between sites with like neighbours, and to about 0.03 electron. In our tests an imbalance of under 0.2 electron followed the gradient poorly.", "At Zr1, Zr2 and C, a coarser mesh of k-points may change the gradient by up to a quarter, or by 0.04 × 10²¹ V/m² where it is small."]}, "run_times": {"this_property": ["r²SCAN single point with electric field gradients, 2 runs (12 atoms): 8 s (600 k-points) and 18 s (11×11×11 k-mesh) on 16 vCPUs (AMD EPYC).", "r²SCAN single point (12 atoms, 600 k-points): 10 s on 16 vCPUs (AMD EPYC).", "Together these used 9.6 vCPU-minutes."]}}